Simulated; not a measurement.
{"formula": "Sr5Cu2O8", "space_group": "I4/mmm", "property": "elastic stiffness", "method": {"name": "r²SCAN, from the stresses under strains of about 1% with the atoms relaxed, at 0 K", "program": "dft", "known_error": "In our tests of r²SCAN on semiconductors and insulators without moments, the bulk modulus was typically 6% from the measured one (167 crystals), and the shear modulus 4%, mostly too high (57)."}, "notes": ["The constants are the independent ones, in Voigt's notation, with x along a and y in the plane of a and b.", "The first three moduli are a polycrystal's, as Hill's means of Reuss's and Voigt's bounds, and they give the sound speeds and the Debye temperature. The hydrostatic bulk modulus is a single crystal's, in the limit of zero pressure. The minimum conductivity is Cahill's estimate of what vibrations alone would carry in the same solid fully disordered, at high temperature, and isn't the crystal's.", "An elastically stable crystal can still have unstable vibrations.", "The remaining notes are on the crystal's structure and ground state.", "In our tests on oxides and fluorides of Cu or Ag that is beyond divalent, the gap in r²SCAN was typically 45 to 65% narrower than HSE06's, which may itself be too wide."], "caution": "Some of these results are doubtful; see the notes after them.", "structure": {"cell": {"a": 8.067, "c": 6.519}, "sites": [["Sr", "2a", 0, 0, 0], ["Sr", "8h", 0.2761, 0.2761, 0], ["Cu", "4d", 0, 0.5, 0.25], ["O", "16n", 0, 0.2689, 0.2344]], "relaxed_in": "r²SCAN", "starting_structure": "a calculated one, made by putting other elements into a structure from the Materials Project or the Crystallography Open Database and relaxing it with the learned potential PET-OMat"}, "values": {"bulk_modulus_GPa": 107, "shear_modulus_GPa": 47.9, "young_modulus_GPa": 125, "poisson_ratio": 0.3, "elastically_stable": true, "elastic_constants_GPa": {"C11": 164, "C12": 126, "C13": 41.4, "C33": 215, "C44": 37.7, "C66": 94.5}, "density_g_per_cm3": 5.43, "hydrostatic_bulk_modulus_GPa": 106, "bulk_modulus_bounds_GPa": [106, 107], "shear_modulus_bounds_GPa": [39.5, 56.3], "universal_anisotropy_index": 2.1, "bulk_over_shear_modulus": 2.23, "young_moduli_along_x_y_z_GPa": [67.2, 67.2, 203], "linear_compressibilities_along_x_y_z_per_TPa": [2.95, 2.95, 3.52], "longitudinal_sound_speed_km_per_s": 5.6, "transverse_sound_speed_km_per_s": 2.97, "mean_sound_speed_km_per_s": 3.32, "debye_temperature_K": 409, "minimum_lattice_thermal_conductivity_W_per_m_K": 1.1}, "ground_state": {"method": "r²SCAN", "program": "dft", "energy_above_hull_meV_per_atom": 36, "magnetic_order": "none"}, "notes_on_the_results": {"notes": ["The crystal is so anisotropic that its polycrystal's shear modulus, and what follows from that, is only a rough guide."]}, "run_times": {"this_property": ["r²SCAN relaxation in a fixed cell for the elastic constants, 5 runs (15 atoms, 256 k-points): from 9 s (1 step) to 23 s (4 steps) on 16 vCPUs (AMD EPYC), summing to 89 s."]}}